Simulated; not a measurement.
{"step": "H2O* → OH* + H*", "covered_by": "O*, 22 in the cell, or 20.5 a nm²", "face": "RuAl(100)", "about": "Part of a network of reactions for the thermal atomic layer deposition of RuAl on itself. The slab was cut from the crystal at rev-vdW-DF2's lattice (a = 2.993 Å), and is 8.8 Å thick, with its lowest 57% of atoms held and Al outermost. In rev-vdW-DF2 it had the lowest surface energy of 8 endings of 5 low-index faces that aren't polar, each in its smallest cell, at chemical potentials midway between those of the film's equilibria with its two neighbouring solids. In rev-vdW-DF2's tests of this slab with Cl, CO and an adatom, a finer k-mesh than the energies' moved an energy of adsorption by up to 0.02 eV (0.9%), a wider cell (where the site was the same) by 0.02 eV (0.9%), and more held layers by 0.02 eV (1.2%), where the percentages are of those energies' mean size.", "method": "Plane-wave PAW DFT in our DFT code. rev-vdW-DF2 made the structures and vibrations, from starts that learned potentials proposed, and r²SCAN+rVV10, optB88-vdW and RPBE are single points on those structures. optB88-vdW is close kin to rev-vdW-DF2, so their agreement shows little. RPBE has no dispersion, so it binds large fragments too weakly, to the slab and to each other. A star marks what is adsorbed. Energies are electronic, with no zero-point energy unless they say so. PET-MAD ran with D3 dispersion. The slab is Al48Ru36, with its lowest 48 atoms held, in a cell of 1.07 nm² by 25 Å, with a dipole correction. Its k-mesh is 2×2 shifted for structures and 3×3 for energies, which are extrapolated from a Gaussian smearing of 0.2 eV. Each energy had a search for lower electronic states. rev-vdW-DF2's also tested for a magnet, and the other methods have spin only where it found one. In a bond or a structure the slab's atoms are marked (s) and the layer's (l), and z is from the slab's highest atom under the layer alone. Atoms count as bonded within 1.22 times the sum of their covalent radii plus 0.1 Å, and hollows of different stacking aren't told apart. Wavenumbers are with the slab held still, so by the reduced mass the stretch of a bond to one of its atoms is too low, by up to about half where that atom is much the lighter. The layer is held still too, so the stretch of a heavy atom's bond to one of its light atoms can be several times too low. The layer's copies are spectators, and whatever the equation names is added to them. Every structure has that same count, which stay whole on the slab but are arranged anew, and its energy is taken against the layer alone, as its own search arranged it, which needn't be the lowest way. What is added can squeeze the spectators into the rest of a small cell, which can cost more than on a wide face at this coverage. Only a metal atom that is added, bare or in a complex, may bond to spectators, and not if one of its ligands is their like. Any other bond to one counts as another species, and so as another step. Whether such a layer would form, or last at a process's temperature, isn't tested here. Each reactant and product is at its lowest found, in a cell of its own with the whole layer.", "the_layer_alone_in_rev-vdW-DF2": {"copies_by_their_bonds": {"O to 2 Al and 2 Ru": 10, "O to 2 Al": 8, "O to 3 Al": 3, "O to 3 Al and 1 Ru": 1}, "copies_under_a_slab_atom": 10, "it_rebuilds_the_face": "It moves atoms of the slab by up to about 1.5 Å."}, "search": "The learned potential PET-MAD began 36 scans and 80 guesses with the bonds half made, tried tops in 128 further arrangements of the spectators, and refined the lowest. DFT tried 1 of its lowest paths, and a lower one may exist. Moves between sites, of the spectators too, are taken to be faster than the step.", "known_errors": ["Against 15 barriers of small molecules on Ru, Rh, Ir and NiAl, derived from measurements (three are those of functionals that match molecular beams, one of them RPBE), the mean absolute error was 0.41 eV (46% of the mean size) in rev-vdW-DF2, 0.50 (55%) in r²SCAN+rVV10, 0.35 (39%) in optB88-vdW and 0.16 (18%) in RPBE. On average rev-vdW-DF2 put the 7 from the gas 0.56 eV (77%) too low, the 5 splittings on the surface 0.29 eV (31%) too low and the 3 recombinations 0.28 eV (22%) too high. In rev-vdW-DF2, 29 differences between them of over 0.2 eV (0.87 on average) were 58% off, and 86% had the right sign. So rev-vdW-DF2 missed our pass mark (0.2 eV and 25%, with differences under 50% off and 85% right in sign). RPBE met it. Trends between faces are barely tested. No measured case had a halogen, a precursor or a large ligand, or was on Mo or a silicide.", "That check is of clean faces. Among spectators only two values were checked, water's binding among O on Ru and CO's barrier to burning among O on Rh (with 0.44 of a layer, against the measured 0.5), and the mean absolute error was 0.18 eV (20% of the mean size) in rev-vdW-DF2, 0.33 (37%) in r²SCAN+rVV10, 0.18 (21%) in optB88-vdW and 0.27 (30%) in RPBE. These are too few for a pass.", "A lower arrangement may exist. A fragment that is no step's reactant has seldom had such a start.", "Of 161 random states and tops on covered faces, a search twice as long from another seed found one lower by over 0.1 eV for 29 (18%), by 1.12 eV at most, and only a higher one for 25. It found one for 1 of the 2 that had none.", "In 14 random cases with no spin in the narrower cells, VASP's r²SCAN+rVV10 gave the saddles' heights over their two ends within 0.008 eV of this program's on average (1.0% of their mean size), and 0.04 eV at worst."], "outcome": "The top is a saddle that was converged on DFT's forces, with a negative curvature along its mode. DFT relaxations from its two sides gave the structures before and after it. Those could stop at 0.05 eV/Å, so either may be a shelf and no true minimum.", "top_above_the_reactants_eV": {"covered": {"rev-vdW-DF2": 2.16, "r²SCAN+rVV10": 2.22, "optB88-vdW": 2.06, "RPBE": 2.18, "range": "0.16 eV, 7% of their mean size (0.16 eV without RPBE)"}, "clean": {"rev-vdW-DF2": 0.37, "r²SCAN+rVV10": 0.43, "optB88-vdW": 0.38, "RPBE": 0.46}}, "top_above_the_free_molecule_eV": {"covered": {"rev-vdW-DF2": 0.91, "r²SCAN+rVV10": 0.77, "optB88-vdW": 0.8, "RPBE": 1.5, "range": "0.73 eV, 73% of their mean size (0.14 eV without RPBE)", "signs": "agree"}, "clean": {"rev-vdW-DF2": -0.23, "r²SCAN+rVV10": -0.27, "optB88-vdW": -0.22, "RPBE": 0.17}}, "top_above_the_products_eV": {"covered": {"rev-vdW-DF2": 4.07, "r²SCAN+rVV10": 4.56, "optB88-vdW": 4.13, "RPBE": 3.86, "range": "0.70 eV, 17% of their mean size (0.49 eV without RPBE)"}, "clean": {"rev-vdW-DF2": 1.34, "r²SCAN+rVV10": 1.18, "optB88-vdW": 1.5, "RPBE": 1.39}}, "reaction_energy_eV": {"covered": {"rev-vdW-DF2": -1.91, "r²SCAN+rVV10": -2.34, "optB88-vdW": -2.07, "RPBE": -1.68, "range": "0.66 eV, 33% of their mean size (0.43 eV without RPBE)", "signs": "agree"}, "clean": {"rev-vdW-DF2": -0.96, "r²SCAN+rVV10": -0.75, "optB88-vdW": -1.12, "RPBE": -0.93}}, "rise_of_the_top_from_the_clean_face_eV": {"rev-vdW-DF2": 1.14, "r²SCAN+rVV10": 1.04, "optB88-vdW": 1.01, "RPBE": 1.33, "range": "0.32 eV, 28% of their mean size (0.13 eV without RPBE)", "signs": "agree"}, "rates": {"about": "By transition-state theory, at kT/h over the highest in free energy of the top and the two sides, with no tunnelling, diffusion or count of equivalent paths. Where two fragments meet, a constant is per site, and is to be multiplied by both coverages. The adsorbate's atoms vibrate harmonically on a rigid slab, with imaginary modes and those under 50 cm⁻¹ raised to that, which understates the entropy of what is loosely bound. They leave out the layer's own vibrations and the entropy of its arrangements.", "°C": [200, 300, 400], "forward": {"rev-vdW-DF2_zero_point_change_to_the_top_eV": -0.16, "rev-vdW-DF2_prefactor_over_the_top_at_300_°C_per_s": "1.0e+13", "log10_rate_constant_per_s": {"rev-vdW-DF2": [-8.4, -4.6, -1.9], "r²SCAN+rVV10": [-9.0, -5.1, -2.4], "optB88-vdW": [-7.3, -3.7, -1.2], "RPBE": [-8.6, -4.8, -2.0], "range": [1.7, 1.4, 1.2], "range_without_RPBE": [1.7, 1.4, 1.2]}}, "backward": {"rev-vdW-DF2_zero_point_change_to_the_top_eV": -0.03, "rev-vdW-DF2_prefactor_over_the_top_at_300_°C_per_s": "2.8e+13", "log10_rate_constant_per_s": {"rev-vdW-DF2": [-29.7, -22.1, -16.7], "r²SCAN+rVV10": [-34.9, -26.4, -20.4], "optB88-vdW": [-30.3, -22.6, -17.2], "RPBE": [-27.4, -20.2, -15.1], "range": [7.5, 6.2, 5.3], "range_without_RPBE": [5.2, 4.3, 3.7]}}, "from_the_gas": {"about": "Of an ideal gas that is trapped at every collision, and then either leaves or takes this step, on 15 sites a nm². It assumes a free way to where the path begins, which may be a ready hole in the layer, so the real chance may be orders of magnitude lower.", "collisions_per_site_and_s_at_10_Pa": [19000.0, 17000.0, 16000.0], "log10_chance_per_collision_if_the_way_in_is_free": {"rev-vdW-DF2": [-12.5, -10.8, -9.7], "r²SCAN+rVV10": [-11.0, -9.6, -8.6], "optB88-vdW": [-11.2, -9.8, -8.8], "RPBE": [-18.7, -16.0, -14.0], "range": [7.7, 6.4, 5.4], "range_without_RPBE": [1.5, 1.2, 1.1]}}}, "in_rev-vdW-DF2": {"apart": {"H2O*": "O to 1 Al", "H*": "H to 2 Ru", "OH*": "O to 2 Al"}, "along_the_path": {"before": {"eV_against_the_top_on_the_structures_mesh": -0.13, "parting_O1–H3_Å": 1.0, "bonded": "O to 1 Al"}, "top": {"eV_against_the_top_on_the_structures_mesh": 0.0, "parting_O1–H3_Å": 1.22, "bonded": "O to 1 Al; H to 1 Al"}, "after": {"eV_against_the_top_on_the_structures_mesh": -1.51, "parting_O1–H3_Å": 2.31, "bonded": "O to 2 Al; H to 2 Al"}}, "at_the_top": {"bonds_to_the_slab_Å": {"O1–Al(s)": [1.88], "H3–Al(s)": [2.0]}, "own_bonds_Å": {"O1–H2": 0.98, "O1–H3": 1.22}, "bader_charge_e": -1.09, "bader_charges_e": {"O1": -1.24, "H2": 0.6, "H3": -0.45}, "work_function_eV": {"the_layer_alone": 6.69, "with_it": 6.11}, "wavenumbers_cm-1": "913i 178 306 424 481 737 1151 1311 3647", "to_the_nearest_spectators_Å": ["O1–O(l) 2.64", "O1–O(l) 2.73", "O1–O(l) 2.74"], "structure_Å": "O1 0.00 0.00 1.15; H2 0.25 0.32 2.03; H3 -1.09 0.45 0.82; Al(s) 1.19 0.18 -0.30; Al(s) -1.26 2.15 -0.22; O(l) 1.09 -1.63 -0.63; O(l) 0.11 1.31 -1.25; O(l) 2.42 1.14 0.57"}}, "doubts": ["Some of these results are doubtful; see the notes after them."], "notes_on_the_results": {"doubts": ["H2O*, with the layer, moves an atom of the slab by about 1.5 Å, so it doesn't simply lie on the face as that was cut.", "H*, with the layer, moves an atom of the slab by about 1.64 Å, so it doesn't simply lie on the face as that was cut.", "In rev-vdW-DF2 3 of 4 starts of H* didn't stay as they were. The lowest of those moved an atom of the surface by 2.2 Å, 0.74 eV below the given state, which may be short-lived.", "OH*, with the layer, moves an atom of the slab by about 1.39 Å, so it doesn't simply lie on the face as that was cut.", "In rev-vdW-DF2 2 of 3 starts of OH* didn't stay as they were. The lowest of those moved an atom of the surface by 2.1 Å, 0.47 eV below the given state, which may be short-lived.", "The top, with the layer, moves an atom of the slab by about 2.0 Å, so it doesn't simply lie on the face as that was cut."]}, "run_times": ["a search for a fragment's layers with the learned potential PET-MAD (109 atoms): 3,048 s on 16 vCPUs (AMD EPYC).", "anneals by molecular dynamics, and relaxations with a learned potential, and not DFT (106 atoms): 99 s on one shared H100.", "relaxations with a learned potential, and not DFT (106 atoms): 2 s on one shared H100.", "rev-vdW-DF2 relaxation of a slab in our DFT code, 5 runs (106 atoms): 50 to 205 s each on 16 vCPUs (AMD EPYC).", "rev-vdW-DF2 single point on a slab in our DFT code, with a search for lower electronic states, 3 runs (106 to 109 atoms): 62 to 775 s each on 16 vCPUs (AMD EPYC, Intel Xeon).", "a search for a fragment's poses with the learned potential PET-MAD (87 atoms): 107 s on 16 vCPUs (AMD EPYC).", "a search for a step's saddles with the learned potential PET-MAD, 2 runs (87 to 109 atoms): 862 to 2,982 s each on 16 vCPUs (AMD EPYC, Intel Xeon).", "a search for a fragment's poses among spectators with the learned potential PET-MAD (109 atoms): 655 s on 16 vCPUs (Intel Xeon).", "rev-vdW-DF2 search for a saddle and its ends in our DFT code, with the learned potential PET-MAD choosing the steps (109 atoms): 452 s on 16 vCPUs (Intel Xeon).", "r²SCAN+rVV10 single point on a slab in our DFT code, with a search for lower electronic states, 2 runs (106 to 109 atoms): 94 to 187 s each on 16 vCPUs (AMD EPYC, Intel Xeon).", "optB88-vdW single point on a slab in our DFT code, with a search for lower electronic states, 2 runs (106 to 109 atoms): 42 to 87 s each on 16 vCPUs (AMD EPYC, Intel Xeon).", "RPBE single point on a slab in our DFT code, with a search for lower electronic states, 2 runs (106 to 109 atoms): 31 to 39 s each on 16 vCPUs (AMD EPYC).", "rev-vdW-DF2 force constants of an adsorbate by finite differences in our DFT code (109 atoms): 214 s on 16 vCPUs (AMD EPYC)."]}